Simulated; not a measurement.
{"what": "Modifying a surface, as before an etch: OH replaced by Cl, on hydroxylated anatase TiO₂(001), with 4.7 terminal OH per nm²", "coverage": "4 exchanges in the cell, which is 3.1 per nm², or 4/9 for each (1×1) cell of the unreconstructed face", "series": "The coverage changes, through 1, 2, 4 and 6 in the cell.", "method": "Plane-wave PAW DFT in our DFT code, with a smooth cutoff centred on 570 eV, a Γ-centred 2×2 mesh, a dipole correction, and Gaussian smearing of 0.02 eV, extrapolated to zero. Slabs and gases were relaxed in r²SCAN+rVV10. RPBE, rev-vdW-DF2 and HSE06 are single points on the r²SCAN+rVV10 structures and lattice, and of those only rev-vdW-DF2 has dispersion. The cell keeps the untreated lattice, so a modified layer can be strained. Energies have no zero-point, thermal or spin–orbit terms, and none is a barrier. Each slab's energy had a search for lower electronic states, spin-polarised ones included (a lighter one in HSE06). Each gas is the lowest of a few shapes, in each functional's own lowest spin, which needn't be the measured ground state.", "starting_surface": "Ti₃₆H₁₂O₇₈, over 128.3 Å². The slab was cut from the bulk crystal, with 4 trilayers, of which the lowest 2 are held. Split water has opened every third row of its Ti–O–Ti bridges, at places that were sought with the learned potential PET-MAD and ranked in r²SCAN+rVV10. Its back has the same ending, which is held too. The spacing of the opened rows is this cell's, and the slab leaves out the real clean face's reconstruction. One OH in six gives no hydrogen bond.", "search": "Basin hopping with short anneals, on the learned potentials PET-MAD-XS and PET-MAD-S (1.6), which have no spin, tried 4,751 structures, with the added atoms on the surface, in its bonds and beneath it. From the lowest, 200 more were tried on another learned potential. The lowest structures with other added elements were also tried here, first on a learned potential. The surface's own atoms could move, but none was added or lost beyond the exchange, which fixes only the net composition. A structure didn't count if a molecule had come off (but for a hydride that hydrogen bonds hold), if two like added atoms had bonded, if one lay among the held atoms, or if it stood over 6 Å above the starting top. DFT calculated 19 of them and relaxed 19, with PET-MAD-S choosing the optimiser's steps. The lowest in this cell needn't be the real surface's form, nor one that it can reach.", "known_errors": "This surface's values haven't been checked against measurements. On elemental metals, r²SCAN+rVV10 overbound 14 measured adatoms by a mean 12% of their bonds (0.41 eV), and RPBE erred by 5%. Against nine measured enthalpies of reactions among main-group gases, the bare electronic energies were off by a mean 2% (0.16 eV) in r²SCAN+rVV10, 8% in RPBE, 5% in rev-vdW-DF2 and 2% in HSE06. Against four of tungsten's fluorides, which also lack spin–orbit coupling, r²SCAN+rVV10 overbound by a mean 7% (0.9 eV). Removal energies haven't been checked against measurements, and aren't etch rates. They can jump by several eV between coverages, with how well the hole heals. Of about 1,600 whose remaining atoms another calculation also reached, a fifth were over 10% lower with the rest in its lowest known form. RPBE's removal energies can be far below the others'. In one test each on Si, TiN and HfO₂, relaxing the slabs in RPBE at its own volume raised them by 1, 5 and 19% (up to 0.65 eV), which closed under a fifth of that difference. A second search, twice as hard and from another seed, ended over 0.05 eV a cell above or below the first in 3 of 78 plain overlayers, and in 33 of 76 rebuilt layers. Those 33 differed by a median 3% of the mean reaction energy (0.04 eV), and four by over 10%. On the same structures and one k-point, VASP differed from our DFT code by a mean 0.7% in both 173 reaction energies (0.01 eV) and 100 removal energies (0.03 eV).", "lowest_structure_in_r²SCAN+rVV10": "The added atoms lie on the surface, and break none of its back bonds.", "reaction_energies_eV (negative is downhill)": [{"reaction": "OH(surface) + HCl(g) → Cl(surface) + H₂O(g)", "mean_from_the_starting_surface": {"r²SCAN+rVV10": -0.05, "RPBE": 0.0, "rev-vdW-DF2": -0.03, "HSE06": 0.01}, "methods_on_its_sign": "too near zero to tell", "mean_from_2_to_4_in_the_cell": {"r²SCAN+rVV10": -0.04, "RPBE": 0.08, "rev-vdW-DF2": -0.01, "HSE06": 0.06}}, {"reaction": "OH(surface) + 1/2 Cl₂(g) → Cl(surface) + 1/2 O₂(g) + 1/2 H₂(g)", "mean_from_the_starting_surface": {"r²SCAN+rVV10": 1.48, "RPBE": 1.45, "rev-vdW-DF2": 1.54, "HSE06": 1.64}, "methods_on_its_sign": "they agree"}], "the_modified_layer": {"about": "All in r²SCAN+rVV10, as means over each group. For the surface's own atoms, two numbers are the values before and after the modification. Bonds are judged by distance. A back bond joins two of the starting surface's atoms, other than H and terminal groups, and counts as broken once it's 25% longer or another atom has gone into it. ICOHP (more negative for a stronger covalent bond, and not a bond energy) and the bond order ICOBI come from our DFT code's own, still provisional projection, and compare only between bonds of the same elements. Bader's charges are left out where their basins are in doubt. Löwdin's depend on the projection, and show only trends.", "added_atoms": [{"atoms": "3 Cl, bonded to 1 Ti", "height_over_those_Å": 2.16, "Bader_charge_e": -0.56, "Löwdin_charge_e": -0.3, "Cl–Ti": {"length_Å": 2.255, "ICOHP_eV": -4.41, "ICOBI": 0.9}}, {"atoms": "1 Cl, bonded to 2 Ti", "height_over_those_Å": 1.43, "Bader_charge_e": -0.66, "Löwdin_charge_e": -0.39, "Cl–Ti": {"length_Å": 2.496, "ICOHP_eV": -2.63, "ICOBI": 0.44}}], "lowest_and_highest_added_atom_over_the_starting_top_Å": [-1.04, 0.07], "mean_distance_to_the_nearest_like_added_atom_Å": {"Cl": 4.07}, "the_surface's_atoms": [{"atoms": "5 Ti, bonded to 1 Cl of the added atoms", "rise_Å": 0.01, "Bader_charge_e": [2.31, 2.27], "change_of_Löwdin_charge_e": -0.06, "back_bonds_an_atom": {"before": 4.4, "kept": 4.2, "lost_in_the_exchange": 0.2}, "kept_back_bonds": {"to": "O", "length_Å": [1.916, 1.916], "ICOHP_eV": [-4.64, -4.75], "ICOBI": [0.695, 0.741]}}], "broken_back_bonds_in_the_cell": 0}, "levels_eV": {"about": "The edges are the highest filled and lowest empty levels on the mesh, from the vacuum over the top face. The whole slab's are often states of its untreated back, so the upper half's take only levels with a third or more of their weight above about the starting slab's middle, and can jump by 1 eV or more as a level crosses that share. They are a thin slab's, which may be surface states, and aren't the bulk's ionisation energy or electron affinity.", "edges": {"r²SCAN+rVV10": {"before": {"whole_slab": [-7.97, -5.15], "upper_half": [-7.97, -5.15]}, "after": {"whole_slab": [-8.1, -5.81], "upper_half": [-8.1, -5.81]}}, "HSE06": {"before": {"whole_slab": [-8.77, -4.8], "upper_half": [-8.77, -4.8]}, "after": {"whole_slab": [-8.73, -5.45], "upper_half": [-8.73, -5.45]}}}, "rise_of_the_vacuum_level_over_the_held_atoms'_potential": {"r²SCAN+rVV10": 0.67, "RPBE": 0.68, "rev-vdW-DF2": 0.63, "HSE06": 0.65}}, "other_structures": {"others_that_r²SCAN+rVV10_relaxed_to_within_0.01_to_0.2_eV_a_cell": 10, "some_with_other_sites_or_bonds (which needn't be the next lowest)": [{"r²SCAN+rVV10_energy_above_this_one_eV_a_cell": 0.04, "added_atoms": "3 Cl bonded to 1 Ti; 1 Cl bonded to 2 Ti. Broken bonds of the surface's own: 1."}]}, "structure": {"about": "Relaxed in r²SCAN+rVV10, in Cartesian Å, and without its 90 deepest atoms.", "cell": [[11.325, 0.0, 0.0], [0.0, 11.325, 0.0], [0.0, 0.0, 31.0]], "added": ["Cl 11.19 9.37 13.86", "Cl 7.59 5.25 13.67", "Cl 3.89 9.01 13.65", "Cl 11.27 3.67 12.75"], "others": ["H 7.56 3.28 13.36", "H 3.77 7.05 13.35", "O 3.72 6.13 13.03", "O 7.53 2.37 13.01", "O 3.83 3.50 12.08", "O 7.57 11.09 12.03", "O 3.70 0.16 11.95", "O 7.51 7.67 11.90", "O 0.04 11.31 11.70", "O 0.03 7.43 11.70", "Ti 0.01 9.36 11.64", "Ti 3.78 5.21 11.55", "Ti 3.74 9.80 11.53", "Ti 7.53 5.97 11.52", "Ti 7.55 1.47 11.51", "Ti 11.31 5.75 11.33", "Ti 11.30 1.66 11.31", "Ti 7.55 9.43 11.29", "Ti 3.79 1.88 11.28", "O 1.91 9.36 11.13", "O 5.70 5.51 11.10", "O 9.39 5.53 11.07", "O 5.60 9.45 11.05", "O 9.47 9.38 11.04", "O 1.87 5.41 11.04", "O 9.42 1.86 11.01", "O 5.69 1.77 10.98", "O 1.86 1.94 10.97"]}, "run_times": ["r²SCAN+rVV10 relaxation of the starting surface in our DFT code, with other functionals' single points (126 atoms): 705 s on 16 vCPUs (AMD EPYC).", "r²SCAN+rVV10 relaxations of a gas in our DFT code, with other functionals' single points, 5 runs (2 to 3 atoms): 29 to 800 s each on 8 vCPUs (AMD EPYC).", "r²SCAN+rVV10 relaxations with the treatment undone, in our DFT code (126 atoms): 680 s on 16 vCPUs (Intel Xeon).", "HSE06 single points in our DFT code, from r²SCAN+rVV10's states (126 atoms): 58 s on one H100.", "basin hopping on the learned potentials PET-MAD-XS and PET-MAD-S (1.6), 2 runs (122 atoms): 1,251 to 1,308 s each on 16 vCPUs (AMD EPYC, Intel Xeon).", "random changes to structures, with no calculation: 8 s on 4 vCPUs (AMD EPYC).", "relaxations with a learned potential, and not DFT, 2 runs (122 atoms): 3 to 27 s each on one shared H100.", "r²SCAN+rVV10 relaxations of a coverage's candidates in our DFT code, with other functionals' single points (122 atoms): 2,673 s on 16 vCPUs (AMD EPYC).", "a look for atoms to remove, on the learned potential PET-MAD-S (1.6): 2 s on 16 vCPUs (AMD EPYC).", "HSE06 single points in our DFT code, from r²SCAN+rVV10's states (122 atoms): 54 s on one H200."]}